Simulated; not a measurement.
{"material": "amorphous SiO₂/largely crystalline HfO₂ with an oxide layer of 75% Nd and 25% Mo", "family": "dipole layers between amorphous silica and largely crystalline hafnia", "design": {"dopant": "Nd", "codopant": "Mo", "share": 25}, "added_cations_1e14_per_cm2": {"Mo": 1.81, "Nd": 5.44}, "method": "Learned potentials made this structure. NEP89 quenched the two films, and PET-MAD relaxed them, and then, with every mass set to 25 u, melted the middle of the stack at 5000 K, held it at 3200 K for 4.5 ps, cooled it to 1400 K in 9 ps and then to 100 K, and relaxed it. r²SCAN in our DFT code at 500 eV (PAW, Γ point, dipole correction) then relaxed it for up to 12 steps, towards 0.12 eV/Å. Atoms tagged 0 stayed where the potentials put them, and those tagged 2 moved as one body. The undoped stacks' and crystalline oxides' values were calculated beforehand in our DFT code, with the same PAW files. A threshold shift is the vacuum step of a blank, which is the same stack with a layer of HfO₂, less this stack's. The learned potential is poor for open 4f shells, so it melted La in place of Nd, and only the DFT relaxation tells the two apart. There Nd is trivalent, with its 4f electrons held in the core, so their levels are left out of the gap.", "check_against_measurements": "This method missed its check: for six elements, differences between mean shifts were 0.32 V off, where 0.25 was allowed and predicting no change gives 0.44. That supports a large change's direction, and not its size. The other quantities are unchecked. No measured shift was compared for Mo. No measured shift was compared for Nd.", "limits": "There is no silicon channel, gate metal or fixed charge, and the layer was put at the interface by hand. The potentials have no explicit long-range electrostatics. PET-MAD's energies favour large dipoles more than r²SCAN's do, so it probably exaggerates differences between layers. The slab's free faces can set its gap. The melt's height is fixed by an assumed volume for each oxide, which the added thickness mostly repeats.", "note": "This is one small glass. Its step scatters from glass to glass by 0.6 to 1.2 V, depending on the layer, so only the mean of many is a prediction. A state's shares are as our DFT code divides it among the atoms, and another division would give other shares.", "caution": "Some of these results are doubtful; see the notes after them.", "zero_of_the_shifts": "The blank only adds HfO₂ to HfO₂, which should shift nothing, yet its vacuum step lies 0.26 ± 0.05 V from that of the stack with no layer, for an unknown cause. So the zero of these shifts is unsure by about that much, and those from the blank were mostly more negative than the measured ones.", "threshold_shift_of_all_cells_V": {"mean": -0.444, "standard_error": 0.076, "cells": 126, "mean_from_the_stack_with_no_layer": -0.181}, "r2SCAN": {"vacuum_step_hafnia_less_silica_eV": 0.167, "slab_gap_eV": 3.06, "highest_filled_state_shares": {"Si": 0.0, "O": 0.95, "Hf": 0.03, "Mo": 0.0, "Nd": 0.01}, "lowest_empty_state_shares": {"Si": 0.0, "O": 0.39, "Hf": 0.02, "Mo": 0.56, "Nd": 0.03}, "threshold_shift_V": -0.563, "largest_force_left_eV_per_angstrom": 0.177, "dopants": {"Mo": {"effective_coordination_number": 3.95, "oxygen_bond_angstrom": 1.793, "share_of_its_oxygens_on_Si": 0.0, "share_of_its_oxygens_on_Hf": 0.25}, "Nd": {"effective_coordination_number": 6.11, "oxygen_bond_angstrom": 2.432, "share_of_its_oxygens_on_Si": 0.26, "share_of_its_oxygens_on_Hf": 0.67}}, "Si_O_Si_bridges": 44, "oxygens_on_one_Si": 8, "O_O_bonds": 0}, "structure_from_the_learned_potentials": {"cell_angstrom": [10.5, 10.5, 31.0], "elements": "Si O O Si Si Si Si O O Si Si O Si O O O O O O Si O O Si O O O O Si O Si O Si O O O O O O Si O O O Si O Si O Si Si O Si O Si Si O O Si O O O O O O O Si O Si O O O O O O O O O O Hf O O O O O O Hf Hf O Hf Hf Hf Hf O Hf O O Hf Hf Hf O O O O O O Hf Hf O O O O O O O Hf O O Hf O O O O O Hf O Hf O O O O O O O Hf O Hf O Hf Hf O O O Hf O Hf Hf O Mo Nd Mo Nd O Nd O O O O Nd O Nd O O O O Nd O O O O", "tags": "11100111110010101000110110011010100010101011100001110010100110110111010111121121121111111211121121112122112111212211122121112212122112112111221111111111111111111111111", "positions_angstrom": [[0.553, 0.734, 13.096], [4.147, 4.312, 10.855], [3.239, 8.113, 11.736], [3.596, 3.694, 6.725], [5.059, 10.08, 8.545], [7.381, 4.648, 12.207], [6.146, 4.814, 17.131], [9.996, 10.235, 12.378], [10.274, 2.154, 13.349], [1.735, 7.424, 11.586], [6.963, 6.134, 8.313], [6.933, 4.547, 8.603], [9.912, 9.374, 11.018], [4.485, 0.013, 5.335], [5.916, 4.264, 12.781], [4.47, 0.942, 7.849], [2.685, 7.698, 15.278], [0.477, 1.61, 7.992], [4.698, 9.013, 7.397], [1.615, 8.083, 7.184], [3.349, 5.11, 13.289], [10.156, 5.739, 9.469], [4.222, 6.594, 6.678], [0.188, 4.162, 11.608], [7.806, 3.776, 10.896], [10.227, 4.294, 7.334], [6.672, 10.283, 8.712], [4.446, 9.107, 11.349], [3.9, 2.549, 12.818], [5.058, 1.201, 6.332], [8.543, 4.228, 13.275], [3.952, 9.093, 5.934], [9.908, 10.426, 9.788], [4.401, 7.62, 5.397], [2.312, 8.982, 5.975], [0.42, 6.954, 7.112], [1.169, 7.162, 13.044], [8.428, 6.353, 7.61], [4.287, 3.146, 9.73], [5.656, 6.439, 7.42], [0.724, 8.438, 10.817], [4.059, 3.789, 8.273], [3.312, 1.396, 11.816], [3.412, 1.881, 10.281], [7.187, 3.246, 9.496], [4.502, 2.638, 5.881], [7.608, 0.792, 7.813], [0.862, 3.185, 7.809], [8.03, 2.126, 8.684], [7.205, 7.596, 11.074], [8.051, 1.686, 18.06], [0.794, 4.901, 10.292], [9.959, 5.845, 7.851], [2.048, 3.235, 6.709], [8.534, 8.507, 11.097], [10.395, 0.1, 8.246], [6.845, 7.103, 9.589], [1.39, 3.783, 9.236], [3.802, 5.15, 6.077], [4.29, 9.613, 9.845], [1.766, 1.079, 12.055], [8.996, 0.065, 7.384], [5.638, 9.865, 19.027], [4.304, 4.144, 12.477], [0.916, 9.347, 7.985], [10.129, 3.754, 13.092], [5.784, 2.534, 9.829], [0.538, 6.567, 16.088], [6.688, 1.162, 6.497], [1.864, 6.039, 10.732], [2.917, 7.122, 7.593], [7.424, 6.259, 11.977], [6.434, 8.211, 21.764], [6.624, 1.337, 20.732], [7.861, 9.24, 19.517], [6.82, 0.27, 25.665], [8.311, 4.492, 19.718], [4.783, 0.776, 15.945], [8.75, 6.046, 24.025], [9.71, 10.219, 20.887], [4.531, 1.817, 18.386], [10.014, 4.006, 23.284], [4.095, 2.514, 21.463], [6.56, 8.129, 18.18], [4.486, 3.365, 19.659], [6.362, 4.154, 20.485], [1.13, 4.643, 19.397], [5.698, 6.188, 20.99], [0.193, 2.371, 22.204], [5.348, 5.847, 24.535], [9.097, 2.718, 20.773], [5.685, 2.256, 22.693], [7.425, 6.429, 19.903], [3.661, 9.438, 24.493], [5.778, 9.936, 21.014], [10.381, 5.949, 22.677], [7.687, 7.625, 23.319], [2.376, 10.149, 16.795], [5.69, 8.274, 14.346], [4.845, 7.401, 19.512], [6.732, 4.848, 25.509], [10.023, 4.051, 18.361], [0.452, 7.547, 23.789], [5.58, 9.889, 24.475], [2.902, 7.778, 20.41], [9.204, 7.648, 21.868], [7.494, 2.713, 23.575], [6.434, 5.944, 22.838], [6.181, 6.412, 16.818], [3.898, 5.087, 20.832], [2.072, 2.51, 23.41], [1.303, 3.788, 21.17], [2.824, 0.581, 23.237], [6.146, 7.917, 24.645], [9.934, 5.664, 20.492], [9.308, 7.848, 19.67], [3.733, 7.438, 22.184], [6.466, 0.302, 22.858], [4.706, 4.133, 23.512], [8.61, 7.738, 14.712], [3.594, 6.578, 25.037], [2.978, 4.084, 22.488], [7.536, 4.473, 17.881], [1.872, 5.943, 14.499], [8.629, 9.304, 23.936], [9.973, 0.838, 23.38], [0.164, 8.89, 18.596], [8.985, 2.434, 25.614], [7.234, 9.381, 16.589], [1.921, 5.672, 23.002], [4.541, 1.324, 24.061], [8.397, 0.97, 19.842], [1.971, 6.471, 19.195], [8.262, 0.962, 24.496], [1.117, 2.481, 16.528], [10.286, 9.331, 22.713], [8.386, 4.089, 24.71], [1.504, 0.917, 21.463], [1.14, 8.498, 21.101], [10.493, 1.265, 18.831], [2.544, 7.705, 23.793], [1.539, 9.636, 23.541], [1.042, 10.299, 19.813], [4.107, 10.382, 17.804], [5.924, 3.722, 15.952], [7.247, 8.873, 14.849], [0.443, 8.932, 16.19], [10.03, 2.072, 17.094], [3.549, 6.72, 17.269], [7.478, 10.443, 14.104], [9.097, 5.586, 16.082], [0.351, 4.579, 14.263], [8.617, 7.292, 17.854], [2.894, 9.526, 19.353], [2.921, 5.005, 15.97], [3.488, 2.931, 16.435], [4.795, 8.648, 17.028], [7.026, 1.58, 15.945], [4.03, 10.217, 21.811], [2.62, 3.556, 18.742], [8.99, 3.109, 16.037], [4.177, 0.01, 12.214], [3.561, 9.643, 14.667], [4.843, 4.658, 18.079], [9.649, 0.565, 16.259], [1.232, 10.466, 14.331], [5.912, 8.472, 11.595]]}, "structure_after_r2SCAN": {"cell_angstrom": [10.5, 10.5, 31.0], "elements": "Si O O Si Si Si Si O O Si Si O Si O O O O O O Si O O Si O O O O Si O Si O Si O O O O O O Si O O O Si O Si O Si Si O Si O Si Si O O Si O O O O O O O Si O Si O O O O O O O O O O Hf O O O O O O Hf Hf O Hf Hf Hf Hf O Hf O O Hf Hf Hf O O O O O O Hf Hf O O O O O O O Hf O O Hf O O O O O Hf O Hf O O O O O O O Hf O Hf O Hf Hf O O O Hf O Hf Hf O Mo Nd Mo Nd O Nd O O O O Nd O Nd O O O O Nd O O O O", "tags": "11100111110010101000110110011010100010101011100001110010100110110111010111121121121111111211121121112122112111212211122121112212122112112111221111111111111111111111111", "positions_angstrom": [[0.674, 0.705, 13.128], [4.174, 4.308, 10.864], [3.304, 8.065, 11.718], [3.596, 3.694, 6.725], [5.059, 10.08, 8.545], [7.457, 4.625, 12.22], [6.451, 4.875, 17.19], [10.06, 10.25, 12.41], [10.461, 2.162, 13.395], [1.792, 7.398, 11.624], [6.963, 6.134, 8.313], [6.933, 4.547, 8.603], [9.962, 9.375, 11.056], [4.485, 0.013, 5.335], [5.983, 4.247, 12.769], [4.47, 0.942, 7.849], [2.84, 7.703, 15.379], [0.477, 1.61, 7.992], [4.698, 9.013, 7.397], [1.615, 8.083, 7.184], [3.445, 5.071, 13.343], [10.164, 5.735, 9.469], [4.222, 6.594, 6.678], [0.233, 4.159, 11.622], [7.859, 3.775, 10.888], [10.227, 4.294, 7.334], [6.672, 10.283, 8.712], [4.489, 9.081, 11.353], [3.958, 2.523, 12.791], [5.058, 1.201, 6.332], [8.629, 4.211, 13.288], [3.952, 9.093, 5.934], [9.941, 10.399, 9.797], [4.401, 7.62, 5.397], [2.312, 8.982, 5.975], [0.42, 6.954, 7.112], [1.306, 7.118, 13.104], [8.428, 6.353, 7.61], [4.304, 3.146, 9.736], [5.656, 6.439, 7.42], [0.764, 8.421, 10.882], [4.059, 3.789, 8.273], [3.372, 1.362, 11.808], [3.455, 1.858, 10.27], [7.207, 3.253, 9.504], [4.502, 2.638, 5.881], [7.608, 0.792, 7.813], [0.862, 3.185, 7.809], [8.03, 2.126, 8.684], [7.258, 7.578, 11.092], [8.493, 1.975, 18.358], [0.808, 4.904, 10.298], [9.959, 5.845, 7.851], [2.048, 3.235, 6.709], [8.574, 8.514, 11.139], [10.395, 0.1, 8.246], [6.891, 7.085, 9.604], [1.39, 3.783, 9.236], [3.802, 5.15, 6.077], [4.314, 9.606, 9.854], [1.831, 1.023, 12.02], [8.996, 0.065, 7.384], [5.849, 9.833, 19.046], [4.368, 4.115, 12.484], [0.916, 9.347, 7.985], [10.231, 3.748, 13.127], [5.805, 2.545, 9.831], [0.643, 6.564, 16.107], [6.688, 1.162, 6.497], [1.885, 6.035, 10.728], [2.917, 7.122, 7.593], [7.502, 6.243, 11.993], [6.968, 7.947, 21.759], [7.077, 1.14, 20.801], [8.064, 9.199, 19.563], [7.333, -0.029, 25.679], [8.84, 4.209, 19.669], [4.912, 0.836, 15.886], [9.263, 5.747, 24.038], [10.086, 9.835, 20.848], [5.296, 1.823, 18.188], [10.527, 3.707, 23.297], [4.618, 2.248, 21.443], [6.807, 8.214, 18.048], [5.054, 3.167, 19.687], [6.885, 3.923, 20.388], [1.653, 4.433, 19.458], [6.26, 5.979, 20.958], [0.754, 2.1, 22.271], [5.861, 5.547, 24.548], [9.611, 2.467, 20.9], [6.19, 1.98, 22.721], [8.113, 6.122, 20.07], [4.174, 9.139, 24.506], [6.295, 9.693, 21.004], [10.888, 5.648, 22.694], [8.2, 7.325, 23.332], [2.61, 10.14, 16.87], [6.079, 8.739, 14.291], [5.401, 7.285, 19.501], [7.245, 4.549, 25.522], [10.534, 3.854, 18.384], [0.965, 7.248, 23.802], [6.093, 9.59, 24.488], [3.415, 7.64, 20.448], [9.724, 7.358, 21.872], [8.007, 2.414, 23.589], [6.906, 5.669, 22.82], [6.367, 6.45, 16.773], [4.471, 4.838, 20.891], [2.585, 2.21, 23.423], [1.887, 3.452, 21.168], [3.337, 0.282, 23.251], [6.659, 7.618, 24.658], [10.516, 5.244, 20.59], [9.495, 7.798, 19.725], [4.238, 7.19, 22.192], [6.978, 0.003, 22.871], [5.219, 3.834, 23.525], [8.959, 8.158, 14.843], [4.107, 6.279, 25.05], [3.506, 3.81, 22.492], [7.928, 4.605, 17.813], [2.023, 5.949, 14.607], [9.142, 9.005, 23.95], [10.486, 0.539, 23.394], [0.479, 8.615, 18.611], [9.498, 2.134, 25.628], [7.42, 9.688, 16.664], [2.434, 5.373, 23.016], [5.054, 1.025, 24.075], [8.89, 0.857, 19.935], [2.575, 6.236, 19.229], [8.775, 0.663, 24.509], [1.49, 2.372, 16.519], [10.813, 9.041, 22.72], [8.899, 3.79, 24.723], [1.918, 0.57, 21.465], [1.663, 8.273, 21.12], [10.879, 1.043, 18.86], [3.057, 7.406, 23.806], [2.052, 9.337, 23.554], [1.426, 10.034, 19.766], [4.403, 10.395, 17.78], [6.198, 3.787, 16.007], [7.606, 9.327, 14.894], [0.686, 8.906, 16.223], [10.397, 2.059, 17.136], [3.895, 6.718, 17.283], [7.85, 10.97, 14.35], [9.231, 5.617, 15.979], [0.43, 4.63, 14.28], [8.71, 7.369, 17.845], [3.272, 9.318, 19.276], [3.096, 5.022, 16.073], [3.831, 2.977, 16.553], [5.032, 8.716, 16.911], [7.203, 1.741, 16.387], [4.507, 9.913, 21.784], [3.115, 3.234, 18.8], [9.315, 3.075, 16.098], [4.227, -0.029, 12.24], [3.752, 9.691, 14.747], [5.189, 4.67, 18.18], [9.903, 0.505, 16.442], [1.402, 10.412, 14.325], [5.951, 8.44, 11.582]]}, "notes_on_the_results": {"known_limit": "Where our DFT code holds a lanthanide's 4f shell in the core, it uses pslibrary's PAW files with an added f projector. That projector was set by agreement with VASP, so a repeat in VASP isn't wholly independent. "}, "run_times": ["melt and quench of 2 cells with the learned potential PET-MAD, 64 runs (167 atoms): 3,159 to 6,174 s each on 4 vCPUs (AMD EPYC).", "r²SCAN relaxation in our DFT code, 128 runs (167 atoms): 173 to 892 s each on 16 vCPUs (AMD EPYC, Intel Xeon).", "HSE06 single point in our DFT code, 4 runs (167 atoms): 528 to 905 s each on 16 vCPUs (AMD EPYC)."]}